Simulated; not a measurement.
{"formula": "CaAu", "space_group": "Cmcm", "property": "Raman spectrum", "method": {"name": "harmonic modes at Γ, from force constants by perturbation theory in r²SCAN", "program": "The DFT code, with our own scripts for the modes and their symmetries", "known_error": "In our tests on 8 metals, half of 23 measured Raman lines were met within 2.1%, but three were 13 to 15% off."}, "notes": ["The lines' areas aren't calculated.", "The k-points can move a metal's low modes far: in our tests a denser mesh raised one by half in one metal, and made a large imaginary one real in another.", "The values leave out spin–orbit coupling."], "caution": "Some of these results are doubtful; see the notes after them.", "structure": {"cell": {"a": 3.99, "b": 11.037, "c": 4.58}, "sites": [["Ca", "4c", 0, 0.14, 0.25], ["Au", "4c", 0, 0.4197, 0.25]], "relaxed_in": "r²SCAN", "starting_structure": "a calculated one from the Materials Project"}, "values": {"lines_allowed_by_symmetry": 6, "strongest_line_cm-1": null, "strongest_line_percent_of_area": null, "strongest_line_efficiency_1e-9_per_cm_per_sr": null, "total_efficiency_1e-9_per_cm_per_sr": null, "lines": [{"frequency_cm-1": 62, "symmetry": "B1g", "kinetic_energy_and_motion": "Au 99%"}, {"frequency_cm-1": 78, "symmetry": "B3g", "kinetic_energy_and_motion": "Au 92%"}, {"frequency_cm-1": 79, "symmetry": "Ag", "kinetic_energy_and_motion": "Au 97%"}, {"frequency_cm-1": 152, "symmetry": "B1g", "kinetic_energy_and_motion": "Ca 99%"}, {"frequency_cm-1": 171, "symmetry": "B3g", "kinetic_energy_and_motion": "Ca 92%"}, {"frequency_cm-1": 192, "symmetry": "Ag", "kinetic_energy_and_motion": "Ca 97%"}], "optical_modes_by_where_symmetry_allows_them": {"Raman": "2Ag + 2B1g + 2B3g", "infrared": "B1u + B2u + B3u"}}, "ground_state": {"method": "r²SCAN", "program": "dft", "energy_above_hull_meV_per_atom": 0, "magnetic_order": "none"}, "notes_on_the_results": {"notes": ["In r²SCAN the crystal has no gap, so any laser would be in resonance.", "A separate calculation of its harmonic spectrum, by frozen waves, found no imaginary mode at its own wavevectors."]}, "run_times": {"this_property": ["r²SCAN DFPT Γ-point phonons with their ground state (4 atoms, 2,112 k-points): 5.1 min on 16 vCPUs (AMD EPYC)."]}}